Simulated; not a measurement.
{"formula": "Ba2Bi", "space_group": "Pnma", "property": "relaxed structure and formation energy", "method": {"name": "r²SCAN+rVV10", "program": "our DFT code"}, "notes": ["A learned potential took the relaxation's first steps, and DFT finished it. No distortion of lower symmetry was looked for, except any that an order of spins or orbitals brings, so the crystal may be unstable against one.", "The values with spin–orbit coupling rest on a further run, with no atom moved and the spins started along c. All the others leave it out. In our tests on six compounds, our DFT code and VASP differed by 0.01 eV per atom on average in the coupling's effect on the formation energy.", "The hull is built from a list of measured and predicted phases of these elements, in the same method. Most of those were relaxed by a learned potential and then loosely by DFT, which in a few left the potential's cell as it was.", "Without spin–orbit coupling, which lowers free atoms of Tl, Pb, Bi and Po, the cohesive energy is too high.", "A label such as Ba1 counts that element's sites, in the structure's order.", "The formation energy is relative to bcc Ba and rhombohedral Bi."], "caution": "Some of these results are doubtful; see the notes after them.", "values": {"formation_energy_eV_per_atom": -1.001, "energy_above_hull_meV_per_atom": 26, "cohesive_energy_eV_per_atom": 3.33, "band_gap_eV": 0.0, "states_at_fermi_level_per_eV_per_atom": 0.07, "unenhanced_sommerfeld_coefficient_mJ_per_K2_per_mol_of_atoms": 0.17, "density_g_per_cm3": 6.18, "volume_Å3_per_atom": 43.3, "magnetic_order": "ferromagnetic", "kind_of_order_is_decided_in_this_method": false, "net_moment_μB_per_formula_unit": 0.98, "formation_energy_with_spin_orbit_eV_per_atom": -0.986, "band_gap_with_spin_orbit_eV": 0.0, "states_at_fermi_level_with_spin_orbit_per_eV_per_atom": 0.08, "dimensions_of_bonding": 3, "is_polar": false, "nearest_neighbours_Å": {"Ba–Bi": 3.61}, "neighbours": {"Ba1": "5 Bi (2 at 3.62, 1 at 3.80 and 2 at 3.93 Å) and 8 Ba at 3.94 to 4.50 Å", "Ba2": "4 Bi (1 at 3.61, 1 at 3.65 and 2 at 3.66 Å) and 8 Ba at 3.85 to 4.50 Å", "Bi": "9 Ba at 3.61 to 3.93 Å"}, "lowest_mixture_of_other_formulas": [{"formula": "Ba5Bi3", "space_group": "P6_3/mcm", "share_of_atoms": 0.889, "formation_energy_eV_per_atom": -1.155, "structure_is_from": "the Materials Project"}, {"formula": "Ba", "share_of_atoms": 0.111}], "energy_above_that_mixture_meV_per_atom": 26}, "structure": {"cell": {"a": 8.431, "b": 5.383, "c": 11.45}, "sites": [["Ba", "4c", 0.0607, 0.25, 0.1822], ["Ba", "4c", 0.1413, 0.25, 0.5609], ["Bi", "4c", 0.2177, 0.25, 0.8715]], "relaxed_in": "r²SCAN+rVV10", "before_relaxation": {"source": "a calculated one from the Open Quantum Materials Database", "space_group": "Pnma", "cell": {"a": 8.677, "b": 5.395, "c": 11.423}, "sites": [["Ba", "4c", 0.0574, 0.25, 0.1774], ["Ba", "4c", 0.131, 0.25, 0.5666], ["Bi", "4c", 0.2213, 0.25, 0.8723]]}}, "notes_on_the_results": {"notes": ["The states at the Fermi level are averaged over about 0.1 eV. Its bands overlap so little that this average may be what gives it most of them, so they and the Sommerfeld coefficient are only rough.", "Another structure of this formula, one from the Materials Project in space group I4/mmm, lies 5 meV per atom below the crystal. That structure has a formation energy of −1.006 eV per atom and 44.6 Å³ per atom, and is listed with 6 atoms in its primitive cell. On its own mesh of k-points, that structure's gap is zero in r²SCAN+rVV10. The Materials Project or the COD lists a sample in that space group.", "The magnetic order is undecided, since the lowest states are too close to rank with confidence. DFT often gives a metal weak moments that the real one lacks, so this one's may not be real.", "It has no gap, as the valence and conduction bands overlap, by at least 0.18 eV.", "With spin–orbit coupling it has no gap, as the valence and conduction bands, of both spins together, overlap by at least 0.08 eV. Without it there is none, as they overlap by at least 0.11 eV. The two overlaps come from different k-points, so a change in them needn't all be the coupling's.", "Its bands, in r²SCAN+rVV10, touch or overlap only slightly, and that functional can close a real gap."], "on_the_method": {"known_error": "On compounds with a large volume per atom in our tests, it missed measured formation enthalpies by 0.06 eV per atom and volumes by 1.7% on average. Its competing phases and elements may have used any of our builds. Put on one zero, their energies agreed within 0.13 meV per atom in nine of ten, but about one magnetic run in fifty ended in another state."}}, "run_times": {"relaxation_and_ground_state": ["The learned potential PET-MAD, first guess at the structure, which DFT may not use (12 atoms): 16 s on 4 vCPUs (AMD EPYC).", "Our DFT code, r²SCAN+rVV10 single point, 2 runs (12 atoms): 10 s (60 k-points, light settings) and 17 s (24 k-points, spin-polarised) on 4 vCPUs (Intel Xeon).", "Our DFT code, r²SCAN+rVV10 single point, 13 runs (spin-polarised, light settings): from 8 s (12 atoms, 60 k-points) to 31 s (24 atoms, 36 k-points) on 16 vCPUs (Intel Xeon), summing to 4.1 min.", "Our DFT code, r²SCAN+rVV10 relaxation, 5 runs (spin-polarised): from 20 s (12 atoms, 90 k-points, 2 steps) to 83 s (24 atoms, 90 k-points, 5 steps) on 16 vCPUs (Intel Xeon), summing to 3.5 min.", "Our DFT code, r²SCAN+rVV10 single point with band energies, 3 runs (12 atoms, 180 k-points, spin-polarised): from 28 s (bands at 17 k-points) to 45 s (bands at 114 k-points) on 16 vCPUs (Intel Xeon), summing to 1.8 min.", "Our DFT code, r²SCAN+rVV10 single point with density of states (12 atoms, 54 k-points, 432-point k-mesh for the density of states, spin-polarised): 30 s on 16 vCPUs (Intel Xeon).", "Our DFT code, r²SCAN+rVV10+SOC single point with density of states (12 atoms, 54 k-points, 432-point k-mesh for the density of states): 3.8 min on 16 vCPUs (Intel Xeon).", "Our DFT code, r²SCAN+rVV10+SOC single point with band energies (12 atoms, 54 k-points, bands at 19 k-points): 52 s on 16 vCPUs (Intel Xeon).", "Together these used 3.9 vCPU-hours."]}}